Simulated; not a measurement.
{"property": "XPS core-level shifts at a defect", "host": "Hf₀.₅Zr₀.₅O₂ in hafnia's polar orthorhombic form, with Hf and Zr in alternate (001) planes", "formula": "HfZrO4", "space_group": "Pc", "defect": "C on a site of O next to C on a site of O", "symbol": "C_O–C_O(+2)", "charge": 2, "series": ["Core-level shifts of C in Hf₀.₅Zr₀.₅O₂ in hafnia's polar orthorhombic form, with Hf and Zr in alternate (001) planes", "Core-level shifts of the host's atoms around a guest on a site of O next to C on a site of O in Hf₀.₅Zr₀.₅O₂ in hafnia's polar orthorhombic form, with Hf and Zr in alternate (001) planes"], "method": "Every value is calculated by DFT, and not measured, in the plane-wave PAW program VASP 6.6.1. The cell has 144 sites, on a lattice from r²SCAN in our DFT code, with one mean-value k-point, a cutoff of 410 eV and the PAW files C, Hf_sv_GW, O and Zr_sv. The start is the lowest state of this charge in an earlier search of many sites, shapes and spins, in r²SCAN and HSE06. Its relaxation is in the meta-GGA r²SCAN, as a closed shell. That state's bonds, charges and core levels are used to choose at most three atoms, within 5.5 Å of the defect. On that structure, r²SCAN, the screened hybrid HSE06 and the GGA PBEsol give each one's binding energy as the difference of two total energies (ΔSCF), without and with a whole core hole. Its electron leaves the cell, the valence electrons relax, and the atoms and the other core electrons are held. The hole has no spin, and there is no spin–orbit coupling. Such an energy holds a constant of the PAW file, so only its shift is given, from a reference in the same supercell. Our own code aligns each cell with the perfect one by its far atoms' core levels, and takes out the potential of a charged defect's images, as Kumagai and Oba's point charges (Phys. Rev. B 89, 195205) in the crystal's calculated static permittivity. Bader charges are from critic2, with the smooth valence density summed in the whole density's basins, so they can differ from all-electron ones. None is given for two C atoms that are under 1.3 Å apart, as the division of so short a bond is unreliable. The warm-ups start from neutral atoms' density, which in a charged cell draws a harmless warning from VASP's mixer (BRMIX).", "definitions": "A positive shift is to a higher binding energy. It's that between two peaks of one sample, with one Fermi level, in the limit of few defects. A defect that moves the Fermi level also moves all the peaks together, which isn't counted. A charged defect's own potential is counted, with no screening by free carriers or by a nearby defect of the other sign. The initial-state part is from the Kohn–Sham core level in the ground state, and the screening part is the rest, which is negative where the electrons screen the hole better than at the reference. The final state is the one that an SCF with a closed shell reached, and there are no satellites, widths or intensities. Few atoms lie beside a dilute defect, so a shift doesn't show that its peak could be seen. A small v is a vacancy.", "lab_check": "This method missed its lab check, whose mark was a mean miss of 25%. On 36 shifts of a host's atom with one or two known bonds changed, r²SCAN's mean miss was 0.63 eV, or 56% of the measured shifts' mean size (59% in HSE06 and 52% in PBEsol). Of the 34 that were measured at 0.3 eV or more, it gave 33 the right sign and 1 almost no shift, but it gave the smaller shift of Si–H in silicon the wrong sign. All are lines of O, C, Si, Ge or As, so no metal's line was checked, and none was measured at a lone defect in a bulk crystal. They are of the same bond at a surface, at an interface or in a film, where its strain, screening and charge differ. Our shift was too large in 13 of the 14 where our defect was charged (mostly O–H), and too small in 15 of the 22 where it was neutral. On 6 shifts between two forms of a guest, mostly in heavily doped or implanted samples, r²SCAN's mean miss was 2.55 eV (89%), with every sign right. Most of that miss is from two shifts in SiO₂ between forms of opposite charge, which it made about 2.5 times too large.", "known_error": "In our tests in r²SCAN, a cell about twice as large moved 35 shifts at 16 charged defects by a mean 0.02 eV (1.5% of their mean size) and at most 0.08, and 12 shifts at 6 neutral ones by a mean 0.04 eV (6%) and at most 0.15, at a deep defect in silicon. A cutoff of 600 eV with harder PAW files for the light elements moved 20 shifts by a mean 0.01 eV (0.7%). Like atoms' core levels in the perfect cells differ by up to 0.04 eV, and mostly by under 0.01, so a shift of under 0.1 eV means little. Searching 61 defects again, with three times the random moves, found a lower state at 7 of their 183 stable charges (4%).", "notes": ["In r²SCAN 0.71 electrons lie in Bader basins with no nucleus, in the vacancy or in bonds, and no atom's charge counts them.", "In our tests on a few gas molecules, this PAW file for Hf, with its frozen core, made Hf 4f shifts from the HfO₂ molecule's line about 0.3 eV (19%) larger than all-electron ΔSCF's in PySCF."], "lines": [{"line": "C 1s", "atom": "C1", "which": "the defect's own C", "neighbours_in_r²SCAN": "1 C at 1.25 Å, 2 Hf at 2.29 to 2.45 Å and 1 Zr at 2.42 Å", "against": "the line of C_O(-2) in the same crystal", "shift_eV": {"r²SCAN": 4.17, "HSE06": 4.39, "PBEsol": 3.82}, "agreement_between_methods": "The three methods agree on the sign. They span 0.57 eV, or 14% of their mean size.", "parts_in_r²SCAN_eV": {"initial_state": 3.48, "screening": 0.69}, "alignment_and_images_included_in_r²SCAN_eV": 0.57, "reference_sites_in_r²SCAN": [{"neighbours": "2 Hf at 2.09 to 2.15 Å, 2 Zr at 2.10 to 2.13 Å and 3 O at 2.63 to 2.64 Å", "Bader_charge_e": -1.77}]}, {"line": "C 1s", "atom": "C2", "which": "the defect's own C", "neighbours_in_r²SCAN": "1 C at 1.25 Å, 2 Hf at 2.31 to 2.39 Å and 1 Zr at 2.60 Å", "against": "the line of C_O(-2) in the same crystal", "shift_eV": {"r²SCAN": 4.64, "HSE06": 4.88, "PBEsol": 4.26}, "agreement_between_methods": "The three methods agree on the sign. They span 0.62 eV, or 13% of their mean size.", "parts_in_r²SCAN_eV": {"initial_state": 3.95, "screening": 0.69}, "alignment_and_images_included_in_r²SCAN_eV": 0.57, "reference_sites_in_r²SCAN": [{"neighbours": "2 Hf at 2.09 to 2.15 Å, 2 Zr at 2.10 to 2.13 Å and 3 O at 2.63 to 2.64 Å", "Bader_charge_e": -1.77}]}, {"line": "Hf 4f", "atom": "Hf4", "which": "the Hf whose bonds the defect changes most, or one of several such, which is on or near a site of its own, 2.3 Å from the nearest part of the defect", "neighbours_in_r²SCAN": "5 O at 1.96 to 2.16 Å and 2 C at 2.29 to 2.31 Å", "Bader_charge_in_r²SCAN_e": 2.54, "against": "the line of Hf in the perfect crystal", "shift_eV": {"r²SCAN": 0.16, "HSE06": 0.19, "PBEsol": 0.15}, "agreement_between_methods": "The three methods agree on the sign. They span 0.04 eV, or 24% of their mean size.", "parts_in_r²SCAN_eV": {"initial_state": 0.22, "screening": -0.06}, "alignment_and_images_included_in_r²SCAN_eV": 0.3, "reference_sites_in_r²SCAN": [{"neighbours": "7 O at 2.04 to 2.25 Å", "Bader_charge_e": 2.66}]}], "structure_in_r²SCAN": {"shape": "One C lies 0.44 Å from a 3-fold site of O, with 1 C at 1.25 Å, 2 Hf at 2.29 to 2.45 Å, 1 Zr at 2.42 Å and 4 O at 2.59 to 2.83 Å. One C lies between the sites, with 1 C at 1.25 Å, 2 Hf at 2.31 to 2.39 Å, 5 O at 2.34 to 2.95 Å and 1 Zr at 2.60 Å. A 3-fold site of O is empty, 2.35 Å from the C and 1.16 Å from the C. Those two atoms are 1.25 Å apart. The empty site of O is of kind 3 of 4, which has 2 Hf at 2.04 to 2.13 Å and 1 Zr at 2.17 Å in the perfect crystal. The site of O that holds C is of kind 3 of 4, which has 2 Hf at 2.04 to 2.14 Å and 1 Zr at 2.17 Å in the perfect crystal.", "largest_force_eV_per_Å": 0.02, "triplet_above_the_closed_shell_at_this_structure_and_k_point_eV": 3.48, "nearest_and_most_shifted_atoms": {"columns": "atom, x, y and z (Å from the defect's middle), Bader charge (e), and initial-state shift (eV; C 1s, Hf 4f, O 1s and Zr 3d) from its own site in the perfect crystal, or for one of the defect's own atoms from its reference", "rows": ["C1 -1.159 -0.283 0.086 – +3.48", "C2 0.084 -0.160 0.001 – +3.95", "Hf3 2.029 -1.395 0.648 +2.61 +0.43", "Hf4 -0.723 1.831 0.855 +2.54 +0.22", "Zr5 1.685 1.510 -2.028 +2.65 +0.54", "O6 0.450 -2.351 -0.720 -1.31 +0.30", "O7 0.458 2.706 -0.609 -1.35 +0.62", "Zr8 -0.924 -1.334 -2.086 +2.62 +0.29", "Hf9 -3.323 -1.277 0.648 +2.63 +0.29", "O10 3.521 -0.166 -0.119 -1.33 +0.54", "O11 -2.205 -2.530 -0.667 -1.33 +0.41", "O12 -0.176 0.623 2.563 -1.32 +0.29", "O13 -0.080 0.429 -2.702 -1.31 +0.27", "O14 3.010 2.425 -0.648 -1.34 +0.34", "O15 -2.767 -0.222 2.419 -1.31 +0.29", "O16 0.586 -2.252 1.895 -1.34 +0.30", "Zr17 -0.988 -1.201 3.155 +2.69 +0.44", "O18 0.600 2.942 1.936 -1.32 +0.60", "O19 -2.111 2.580 2.019 -1.30 +0.62", "O20 3.211 -2.621 1.889 -1.32 +0.50", "O21 3.208 2.440 -3.207 -1.33 +0.47"]}, "references": {"C_O(-2)": "One C lies on a 4-fold site of O, with 2 Hf at 2.09 to 2.15 Å, 2 Zr at 2.10 to 2.13 Å and 3 O at 2.63 to 2.64 Å. The site of O that holds C is of kind 1 of 4, which has 2 Hf at 2.12 to 2.24 Å and 2 Zr at 2.15 to 2.26 Å in the perfect crystal."}, "primitive_cell_Å": ["0.0000 5.0511 0.0000", "-0.0077 0.0000 5.0781", "5.2654 0.0000 -0.0080"], "supercell_matrix": [[-2, 1, -1], [1, -2, -1], [-1, -2, 1]], "nearest_image_Å": 12.5}, "run_times": ["r²SCAN relaxation in VASP, with core levels and a triplet's single point, 2 runs (144 atoms): 927 to 993 s each on 16 vCPUs (AMD EPYC).", "r²SCAN relaxation of the perfect cell in VASP, with core levels (144 atoms): 748 s on 16 vCPUs (AMD EPYC).", "r²SCAN single point in VASP, and its Bader charges in critic2, 3 runs (144 atoms): 243 to 341 s each on 16 vCPUs (AMD EPYC).", "r²SCAN single points without a core hole and with each, in VASP, from a semilocal warm-up, 4 runs (144 atoms): 438 to 1,071 s each on 16 vCPUs (AMD EPYC).", "HSE06 single point without a core hole, in VASP, from a semilocal warm-up, 3 runs (144 atoms): 1,276 to 1,569 s each on 16 vCPUs (AMD EPYC).", "HSE06 single point with a core hole, in VASP, from a semilocal warm-up, 9 runs (144 atoms): 953 to 1,742 s each on 16 vCPUs (AMD EPYC, Intel Xeon).", "PBEsol single points without a core hole and with each, in VASP, from a semilocal warm-up, 4 runs (144 atoms): 208 to 463 s each on 16 vCPUs (AMD EPYC).", "PBEsol single point without a core hole, in VASP, from a semilocal warm-up (144 atoms): 122 s on 16 vCPUs (AMD EPYC)."]}